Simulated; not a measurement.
{"formula": "AlTi4N3", "space_group": "P6_3/mmc", "property": "barrier to an atom's migration", "of": {"atom": "N", "mechanism": "interstitial", "path": "the easiest"}, "method": {"name": "r²SCAN in a supercell, on paths from nudged elastic bands in the learned potential PET-MAD", "program": "The DFT code, with UPET 0.3.1 and ASE 3.30 for the paths"}, "notes": ["The barrier is the least energy, above the lowest form of one isolated interstitial, at which the hops that were found join into an endless path. The energy to make the interstitial, its binding to other defects, and zero-point motion are left out.", "The potential's own values, the hops' lengths and the size corrections come from structures that the learned potential PET-MAD relaxed and DFT didn't. The potential was trained on r²SCAN.", "Each energy has its own size correction, for the strain between the defect and its periodic copies, which the potential finds in a cell of 224 atoms. The nearest copies lie hardly farther off in the larger cell, so it shows only part of the strain.", "The search follows a limited number of forms and hops, and can miss a lower path.", "Fixed settings of the search for hops, unless a run says otherwise: BFGS relaxes the defect's forms to 0.015 eV/Å or for 150 steps, whichever comes first. A band starts with 5 to 9 images between its ends, and has springs of 1 eV/Å² and the improved tangent. FIRE moves it to 0.3 eV/Å or for 25 steps, and then, with its top image climbing and looser limits for the others, to 0.04 eV/Å or for 80 steps. A band that passes a resting place is split there. A top image that hasn't settled is then moved on its own, by BFGS. A hop is given up if its ends relax to other places, if over 0.12 eV/Å is left on its top image, or if an atom jumps over 2.2 Å between images. In a larger cell BFGS relaxes each form and saddle to 0.01 eV/Å or for 110 steps, with a saddle kept from moving along its band. Any band still running 120 minutes into the search is stopped, and so is any relaxation at 180 minutes.", "Fixed settings of DFT's correction of a hop: it takes up to 10 quasi-Newton steps, which start from the potential's force constants and move no atom over 0.2 Å. They end once the next is predicted to change the energy by under 0.02 eV, or 0.06 after the last that is allowed, and that change is added. A saddle whose first forces reach 0.15 eV/Å (rms) is also tested by a step off it, if any step is left."], "caution": "Some of these results are doubtful; see the notes after them.", "structure": {"cell": {"a": 2.98, "c": 23.405}, "sites": [["Al", "2c", "1/3", "2/3", 0.25], ["Ti", "4e", 0, 0, 0.1544], ["Ti", "4f", "1/3", "2/3", 0.0539], ["N", "2a", 0, 0, 0], ["N", "4f", "1/3", "2/3", 0.6052]], "relaxed_in": "r²SCAN", "starting_structure": "a measured one from the Crystallography Open Database"}, "values": {"barrier_eV": 1.9, "path_crosses_the_crystal": "in the ab plane", "hops_calculated_in_DFT": [{"between": "form A and form B", "length_Å": 1.97, "saddle_above_the_lowest_form_eV": 1.9}], "neighbours_of_the_moving_atom": {"at_the_limiting_saddle": "2 Al at 1.85 Å and 1 Ti at 1.92 Å", "nearest_other_atom_there": "Al at 2.65 Å", "nearest_Al_there_had_they_not_moved": "1.60 Å"}, "size_correction_in_the_barrier_eV": -0.01, "by_the_learned_potential_alone": {"barrier_eV": 1.6, "energies_along_the_limiting_hop_without_size_correction_eV": [0.0, 0.36, 1.23, 1.61, 1.16, 0.59, 0.39], "limiting_hop_bows_by_Å": 0.0}}, "ground_state": {"method": "r²SCAN", "program": "dft", "energy_above_hull_meV_per_atom": 0, "magnetic_order": "none"}, "notes_on_the_results": {"notes": ["The supercell has 112 atoms and repeats every 7.9 Å, with the crystal's lattice held. The interstitial is neutral, since the crystal comes out as a metal. If the real one has a gap, its interstitial may be charged, and have another barrier.", "As the potential relaxes it, without DFT, the interstitial can rest in several forms. Form A is at (0.00, 0.00, 0.25), with 3 Al at 1.90 Å and 2 Ti at 2.04 Å. Form B, which is 0.38 eV higher, is at (0.67, 0.33, 0.21), with 3 Al at 1.98 Å and 3 Ti at 2.09 Å.", "On the potential's interstitial and saddle, r²SCAN found forces of 0.12 eV/Å (rms). Relaxing them in r²SCAN moved atoms by up to 0.07 Å. That took 1 step for the interstitial and 1 step for the saddle.", "No barrier is given for all three directions, since the search in the learned potential found no path in all three directions among the hops of up to 5.4 Å that it screened. Longer hops, and paths by way of any but the lowest few resting places, weren't tried.", "In the supercell the potential has 1.61 eV for the saddle that limits its own easiest path, and on the same structures, with no atom moved, a second potential, PET-OMat, has 1.44 eV.", "The remaining notes are on the crystal's structure and ground state.", "The ground state's bands, in r²SCAN, touch or overlap only slightly, and that functional can close a real gap."]}, "run_times": {"this_property": ["The learned potential PET-MAD, relaxations and nudged elastic bands for an interstitial's hops (113 atoms, at least 2 paths, minima and saddles relaxed again with 225 atoms): 3.8 min on 16 vCPUs (Intel Xeon).", "The learned potential PET-MAD, finite-difference Hessian to precondition DFT's steps, 2 runs (113 atoms): 87 to 92 s each on 4 vCPUs (Intel Xeon).", "r²SCAN single point, 4 runs (113 atoms, 60 k-points): 3.5 to 4.6 min each on 16 vCPUs (AMD EPYC), summing to 16 min.", "Together these used 5.6 vCPU-hours."]}}